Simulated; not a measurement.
{"formula": "MgHg2CdTe4", "space_group": "I-42m", "property": "point defect", "of": {"defect": "Al on Mg's site"}, "method": {"name": "r²SCAN+rVV10 supercell at one k-point, searched from several starting structures in PBEsol, corrected for its size, and set against HSE06's band edges", "program": "VASP 6.6.1, with our DFT code for the band edges and the permittivity, and pydefect 0.10.1 for the correction", "known_error": "Twenty donors' levels were 0.15 eV from measured ones on average, but the seven deeper than 0.1 eV were 0.4 off and the worst 1.4; formation energies were 0.5 eV off for Schottky and Frenkel pairs, nearly all in halides, and a like calculation of neutral oxygen vacancies was 0.8 eV off."}, "notes": ["Charges from +1 to −1 were calculated, in a supercell of 48 atoms whose images lie 12.2 Å apart. There, at one mean-value k-point, away from Γ, VASP relaxed ten defect structures with PBEsol, and then, with r²SCAN+rVV10, the best at each charge that the defect held. A relaxation stops, often at its first step in the second functional, once it is predicted to gain under 4 meV more in the first or 8 meV in the second, and that gain is counted. One that runs out of steps may have up to 50 meV left. The size correction (after Kumagai and Oba) uses a static permittivity of 13.0 to 15.5 by axis.", "Only the nearest neighbours are listed, so longer bonds may be left out.", "The remaining notes are on the crystal's structure and ground state.", "The ground state's two gaps alone don't show whether spin–orbit coupling has inverted the bands.", "Without spin–orbit coupling, a narrow gap in r²SCAN+rVV10 of a compound of Sb, Te, Hg or Tl can be too wide as well as too narrow.", "With spin–orbit coupling a gap in r²SCAN+rVV10 is usually too narrow, unless the bands are inverted, so it needn't be nearer the real one than the gap without."], "caution": "Some of these results are doubtful; see the notes after them.", "structure": {"cell": {"a": 6.513, "c": 12.954}, "sites": [["Mg", "2a", 0, 0, 0], ["Hg", "4d", 0, 0.5, 0.25], ["Cd", "2b", 0, 0, 0.5], ["Te", "8i", 0.2475, 0.2475, 0.1231]], "relaxed_in": "r²SCAN+rVV10", "starting_structure": "a calculated one from the Alexandria database"}, "values": {"host_band_gap_eV": 1.11, "stable_charges": [1, 0], "transition_levels": [{"charges": "+1/0", "above_valence_band_eV": 1.11, "below_conduction_band_eV": 0.01, "kind": "shallow donor"}], "formation_energy_with_fermi_level_at_valence_band_top_eV": {"+1": -0.67, "0": 0.44}, "formation_energy_with_fermi_level_in_mid_gap_eV": -0.11, "growth_for_these_energies": {"favours_the_defect": "most", "chemical_potentials_from_elements_at_0_K_eV": {"Al": -0.95, "Mg": -1.74}, "in_equilibrium_with": ["the phases into which the crystal would decompose, in its place", "elemental Hg", "solid HgTe from the Materials Project", "solid MgTe from the Materials Project", "solid HgAl₂Te₄ from the Materials Project"]}}, "ground_state": {"method": "r²SCAN+rVV10", "program": "our DFT code", "energy_above_hull_meV_per_atom": 11, "magnetic_order": "none"}, "notes_on_the_results": {"notes": ["Aligned by the mean electrostatic potential, HSE06's valence-band top lies 0.22 eV below r²SCAN+rVV10's, and its conduction-band bottom 0.18 eV above r²SCAN+rVV10's, whose gap is 0.71 eV with the supercell's settings. These values leave out spin–orbit coupling, which narrows the ground state's gap by 0.24 eV. Unless it is said below, a deep level stays put while those edges move, so its depth changes by that edge's shift.", "The level (+1/0) is shallow: no deeper state of its electron was found by a search that began in PBEsol, and a hydrogen-like model with a calculated band mass of 0.093 free-electron masses binds it by under 0.01 eV.", "At a charge of +1, it has 4 Te at 2.65 Å, where Mg had 4 Te at 2.78 Å.", "These energies put the crystal 11 meV per atom above its competing phases of other formulas, which is within the functional's error, so it is taken as level with them, which narrows the chemical potentials' range or fixes them.", "At a charge of −1 the extra electrons spread widely from each of the search's usual starting structures that settled in PBEsol, whose conduction band lies too low. So three distorted starting structures were relaxed again at a k-point where that band lies 0.48 eV higher. The lowest structure that kept those electrons localised was relaxed in r²SCAN+rVV10 at the usual k-point, and kept them there too.", "With the Fermi level at the valence-band top, the formation energy is 2.55 eV at a charge of −1. By these runs that charge is never stable, and in a larger cell the defect may not keep it.", "With the Fermi level less than 0.67 eV above the valence-band top its energy is below zero, so it would form until it had pushed the Fermi level back."]}, "run_times": {"this_property": ["Our DFT code, r²SCAN single point, 2 runs (8 atoms): 9 s (32 k-points) and 15 s (147 k-points) on 4 vCPUs (AMD EPYC).", "Our DFT code, r²SCAN single point with band energies, 3 runs (8 atoms, 75 k-points): from 11 s (bands at 3 k-points) to 27 s (bands at 61 k-points) on 4 vCPUs (AMD EPYC), summing to 50 s.", "Our DFT code, HSE06 single point (8 atoms, 75 k-points): 44 s on 16 vCPUs (AMD EPYC).", "Our DFT code, r²SCAN DFPT Γ-point phonons, permittivity and Born charges with their ground state (8 atoms, 147 k-points, further k-points of its own for the field's response): 89 s on 16 vCPUs (AMD EPYC).", "pydefect, finite-size charge corrections, 10 runs: 2 to 3 s each on 4 vCPUs (Intel Xeon), summing to 23 s.", "Its runs, timed or not, include those on the perfect crystal, and any on an element, but not those behind its hull of competing phases."]}}